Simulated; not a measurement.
{"material": "amorphous Ge₁₇Te₈₃", "nominal_atomic_percent": {"Ge": 17.0, "Te": 83.0}, "how_its_cells_were_made": "A learned potential (a NEP) cooled 6 melts of about 100 atoms (starting temperature 1200 K) at 0.7 K/ps, under 0.3 GPa, and another, PET-MAD, annealed them. VASP, in r²SCAN+rVV10 without spin, then relaxed each glass's atoms and volume at 0 K. The melts were cooled under a load, which was chosen to bring six trial glasses near their measured densities. So fast a quench leaves more disorder than a real glass has, and the composition may really crystallise or unmix.", "cell": "Number 6 of 6. One cell's values scatter about the glass's.", "atoms_in_the_cell": {"Ge": 17, "Te": 83}, "structure": {"method": "A learned potential's quench, last relaxed in r²SCAN+rVV10 by our DFT code.", "cubic_cell_side_angstrom": 15.222, "positions_angstrom": {"Ge": [[1.66, 9.28, 13.36], [8.99, 15.2, 5.91], [5.71, 4.91, 9.49], [9.59, 12.0, 8.05], [2.92, 3.18, 6.64], [2.61, 4.19, 10.31], [9.47, 2.24, 2.83], [6.08, 9.92, 3.66], [10.14, 1.89, 7.09], [3.3, 12.47, 14.95], [9.51, 9.01, 3.38], [4.56, 5.44, 1.58], [3.23, 12.4, 11.44], [13.41, 8.17, 3.58], [6.37, 7.72, 14.66], [5.71, 2.72, 3.8], [7.89, 11.45, 0.59]], "Te": [[14.0, 14.62, 0.21], [14.61, 14.97, 3.61], [12.48, 3.57, 11.62], [7.99, 3.85, 4.29], [0.31, 8.84, 4.92], [2.54, 1.18, 1.91], [4.25, 7.6, 6.27], [0.97, 4.98, 6.86], [6.37, 11.56, 9.92], [11.59, 7.48, 12.64], [10.37, 2.38, 12.85], [13.95, 7.22, 11.15], [14.8, 10.77, 13.09], [9.21, 4.48, 14.43], [12.77, 2.77, 0.65], [13.53, 9.28, 1.25], [12.04, 1.03, 3.6], [3.95, 8.26, 3.56], [4.14, 1.01, 12.82], [5.64, 10.08, 0.37], [13.22, 0.01, 12.79], [8.15, 2.21, 0.46], [14.15, 12.41, 4.56], [12.15, 12.93, 11.67], [1.66, 14.76, 14.5], [10.1, 10.77, 14.49], [7.54, 5.62, 7.8], [3.69, 6.53, 9.72], [11.53, 5.55, 5.89], [5.1, 2.45, 1.17], [0.22, 3.91, 9.27], [11.36, 12.24, 2.25], [9.04, 3.47, 8.84], [7.39, 10.6, 7.53], [11.29, 10.34, 9.12], [3.56, 9.83, 11.65], [8.19, 10.57, 12.2], [7.2, 6.2, 1.4], [0.77, 13.18, 12.16], [14.18, 4.25, 14.09], [10.18, 8.23, 0.98], [13.33, 5.47, 3.59], [2.62, 0.71, 5.95], [8.59, 14.01, 9.62], [14.3, 7.73, 7.24], [6.9, 14.99, 7.48], [11.45, 8.93, 5.13], [2.55, 3.42, 12.74], [10.8, 6.12, 10.36], [12.46, 2.93, 6.4], [0.79, 3.06, 2.98], [2.9, 9.9, 7.19], [4.7, 13.55, 1.78], [3.29, 13.56, 9.06], [4.16, 6.4, 14.27], [0.96, 8.93, 8.97], [4.22, 4.55, 4.86], [11.16, 14.77, 1.25], [10.87, 0.52, 9.23], [9.69, 13.44, 13.18], [10.71, 13.23, 6.08], [5.26, 0.36, 4.88], [2.95, 12.54, 3.81], [1.79, 0.38, 10.22], [0.7, 10.55, 2.02], [14.51, 0.33, 8.9], [14.23, 12.82, 8.82], [11.24, 4.91, 1.49], [4.37, 2.67, 8.91], [8.54, 11.49, 3.19], [6.8, 1.66, 11.94], [7.51, 13.95, 0.02], [2.36, 8.73, 0.65], [7.62, 8.13, 4.93], [7.69, 7.82, 12.39], [0.61, 5.27, 1.37], [5.11, 11.75, 5.45], [0.78, 12.62, 6.62], [9.42, 8.18, 8.96], [0.95, 6.83, 12.7], [8.08, 15.13, 3.47], [6.62, 4.37, 11.9], [5.12, 13.29, 13.05]]}}, "density": {"method": "The volume that VASP's r²SCAN+rVV10 gave after the learned potential's quench.", "known_error": "It was about 4% under the measured density in 32 chalcogenide glasses and films.", "g_per_cm3": 5.57}, "thermal_conductivity": {"method": "Calculated by the harmonic theory of Allen and Feldman, in r²SCAN+rVV10 without spin, by our plane-wave PAW DFT code. That relaxed the cell's atoms again at its volume, to 0.003 eV/Å, and found its force constants by perturbation theory, at 300 eV and Γ. They were interpolated to 4×4×4 wavevectors, with the long-ranged forces of the Born charges. A mode's diffusivity sums its couplings to the others by the heat flux, and we gave that sum's delta function a Gaussian's standard deviation of 0.26 meV, which is four spacings of the lower half of the modes. The modes have Bose–Einstein statistics, and the structure is frozen at every temperature. Anharmonicity, the long free paths of sound waves, any electrons' heat and a film's interfaces are left out.", "known_error": "It usually reads low, and it failed its check on changes. For about 35 chalcogenide glasses and films at room temperature, it gave a median of about 0.75 of the measured value, and 0.6 to 1.15 for eight in ten. Most bulk selenides read about 0.7, as did Ge₂Sb₂Te₅, the best-measured film, while one laboratory's films and two Te-rich glasses mostly read high. It followed the changes among bulk Ge–Ga–Se glasses, but among like tellurides it did worse than assuming none. Other temperatures are unchecked, and many such glasses soften or crystallise below 600 K.", "at_300_k_w_per_m_k": 0.132, "along_x_y_and_z_at_300_k_w_per_m_k": [0.137, 0.127, 0.131], "by_temperature_w_per_m_k": {"100 K": 0.125, "150 K": 0.129, "200 K": 0.131, "250 K": 0.131, "300 K": 0.132, "400 K": 0.132, "500 K": 0.132, "600 K": 0.132}}, "dielectric_response": {"method": "Perturbation theory in r²SCAN+rVV10 by our DFT code, on one shifted k-point, with the ions' part from the harmonic modes at Γ. One soft mode can dominate that part in a cell.", "known_error": "These weren't checked against measurements, and defect levels in a quenched cell's gap can inflate them. In 99 chalcogenide cells the electronic constant was a median 6% above that of a method in VASP, and the static one 9%. In this cell, the program warned that the k-points may be too few for this response.", "electronic_dielectric_constant": 19.1, "static_dielectric_constant": 38.0, "mean_born_charges_e": {"Ge": 1.93, "Te": -0.39}}, "run_times": ["r²SCAN+rVV10 relaxation, perturbation theory with a field and Allen–Feldman sums in our DFT code (100 atoms): 3,204 s on 16 vCPUs (AMD EPYC)."]}